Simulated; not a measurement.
{"formula": "Ca3AlP3", "space_group": "Pnma", "property": "surface energy and band edges", "of": {"face": "(0 0 1)", "termination": "half a plane of Ca, with Ca at 1.35 Å beneath it as cut"}, "method": {"name": "r²SCAN on a slab, with HSE06 for the band edges that are marked so", "program": "dft", "known_error": "In our tests on ten faces, ionisation energies were on average 0.4 eV off in HSE06 and 0.8 in r²SCAN, and up to 1.1 and 1.7 too low (MgO), and seven faces' affinities 0.3 and 0.4 eV off on average, and up to 0.9 and 1.2; the surface energy is untested."}, "notes": ["The band edges are the crystal's own, and leave out the face's states in the gap.", "The cut leaves half of one plane on each side, and a face that ends in a whole plane can have very different values.", "The slab is bare and stoichiometric. A learned potential (PET-OMat) chose its cut and starting positions, from which r²SCAN relaxed it, with its middle held. A reconstruction may have been missed.", "The remaining notes are on the crystal's structure and ground state.", "The gap in r²SCAN is typically 20 to 30% too narrow, by our tests."], "caution": "The crystal's structure or ground state is in some doubt; see the notes after the results.", "values": {"surface_energy_J_per_m2": 0.69, "ionisation_energy_eV": 2.56, "electron_affinity_eV": 1.35, "ionisation_energy_hse06_eV": 2.77, "electron_affinity_hse06_eV": 1.21, "gap_at_face_eV": 0.97, "empty_surface_states_below_conduction_bottom_eV": 0.24, "tensile_surface_stress_averaged_over_directions_N_per_m": -0.7, "outer_atoms_move_out_from_slab_middle_A": {"Ca": -0.31}}, "structure": {"cell": {"a": 11.985, "b": 4.072, "c": 13.081}, "sites": [["Ca", "4c", 0.0716, 0.25, 0.1043], ["Ca", "4c", 0.2732, 0.25, 0.2902], ["Ca", "4c", 0.3548, 0.25, 0.001], ["Al", "4c", 0.0568, 0.25, 0.7027], ["P", "4c", 0.0414, 0.25, 0.3506], ["P", "4c", 0.0976, 0.25, 0.8822], ["P", "4c", 0.24, 0.25, 0.6271]], "relaxed_in": "r²SCAN", "starting_structure": "a calculated one from the Alexandria database", "slab": {"atoms": 56, "thickness_A": 26.2, "surface_cell": {"a": 4.07, "b": 11.98, "gamma": 90.0}}}, "ground_state": {"method": "r²SCAN", "program": "dft", "energy_above_hull_meV_per_atom": 0, "magnetic_order": "none"}, "notes_on_the_results": {"notes": ["The cut breaks 12.3 Ca–P (2.92 to 3.09 Å) bonds per nm², besides 4.1 Ca–P (3.45 Å) contacts, for the two new faces together.", "The remaining notes are on the crystal's structure and ground state.", "Learned potentials relaxed some other structures of this formula and put them higher, and DFT didn't calculate them, so one may still be lower."]}, "run_times": {"this_property": ["The learned potential PET-OMat, first guess at the structure, which DFT may not use (28 atoms): 8 s on 4 vCPUs (AMD EPYC).", "The learned potential PET-OMat, screening and relaxations of candidate slabs, 4 runs: from 44 s (at most 128 atoms, 1 face) to 13 min (at most 128 atoms, 12 faces) on 16 vCPUs, summing to 18 min.", "r²SCAN relaxation in a fixed cell, 6 runs (cell with vacuum): from 17 s (28 atoms, 8 k-points, 4 steps) to 96 s (84 atoms, 12 k-points, 5 steps) on 16 vCPUs (AMD EPYC), summing to 3.7 min.", "r²SCAN single point, 6 runs (28 atoms): from 16 s (3 k-points, cell with vacuum) to 41 s (10 k-points, cell with vacuum) on 4 vCPUs (AMD EPYC), summing to 2.6 min.", "r²SCAN single point, 7 runs: from 8 s (56 atoms, 4 k-points, cell with vacuum) to 61 s (84 atoms, 14 k-points, cell with vacuum) on 16 vCPUs (AMD EPYC), summing to 2.7 min.", "r²SCAN single point with band energies, 3 runs (bands at 21 k-points, cell with vacuum): from 61 s (56 atoms, 21 k-points) to 2.0 min (84 atoms, 14 k-points) on 16 vCPUs, summing to 4.3 min.", "r²SCAN single point with band energies, 2 runs (28 atoms, bands at 1 k-point): 13 s (12 k-points) and 17 s (24 k-points) on 4 vCPUs (AMD EPYC).", "HSE06 single point (28 atoms, 24 k-points): 23 s on 32 vCPUs (AMD EPYC).", "HSE06 single point, 3 runs (cell with vacuum): from 24 s (28 atoms, 3 k-points) to 90 s (56 atoms, 4 k-points) on 16 vCPUs (AMD EPYC), summing to 2.6 min.", "Together these used 8.9 vCPU-hours.", "These runs were for 3 cuts of its faces together."]}}